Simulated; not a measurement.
{"formula": "Fr3MoCl6", "space_group": "P-31c", "property": "relaxed structure and formation energy", "method": {"name": "r²SCAN+U+rVV10 (U = 2.7 eV on Mo)", "program": "dft", "known_error": "On oxides and halides with a U in our tests, it missed measured formation enthalpies by 0.03 eV per atom and volumes by 2% on average."}, "notes": ["The values with spin–orbit coupling rest on a further run, with no atom moved and the spins started along c. All the others leave it out.", "The hull is built from a list of measured and predicted phases of these elements, in the same method. Most of those were relaxed by a learned potential and then loosely by DFT, which in a few left the potential's cell as it was.", "The energies of the metals with a U, and of O₂, F₂ and Cl₂, each have a shift that is fitted to measured formation enthalpies.", "A label such as Fr1 counts that element's sites, in the structure's order.", "The formation energy is relative to bcc Fr (a calculated form, as the solid has never been made), Mo's fitted energy and Cl₂'s fitted energy.", "Our list of phases has no other structure of this formula, so none was compared.", "Nearly all the compounds of Fr from which the hull is built are copies of like elements' compounds, so a missing competing phase is likelier than usual.", "Francium has no stable isotope, so this crystal is radioactive.", "r²SCAN+U+rVV10 can choose the wrong magnetic order, or give one to a crystal that really has none."], "caution": "Some of these results are doubtful; see the notes after them.", "structure": {"cell": {"a": 8.418, "c": 13.401}, "sites": [["Fr", "2a", 0, 0, 0.25], ["Fr", "4f", "1/3", "2/3", 0.5723], ["Mo", "2c", "1/3", "2/3", 0.25], ["Cl", "12i", 0.0967, 0.4218, 0.1426]], "relaxed_in": "r²SCAN+U+rVV10 (U = 2.7 eV on Mo)", "before_relaxation": {"source": "a guess, made by putting other elements into another crystal's structure, with its cell estimated from like compounds, by learned potentials and a fit to DFT's volumes", "space_group": "P-31c", "cell": {"a": 8.303, "c": 14.231}, "sites": [["Fr", "2a", 0, 0, 0.25], ["Fr", "4f", "1/3", "2/3", 0.5564], ["Mo", "2c", "1/3", "2/3", 0.25], ["Cl", "12i", 0.0919, 0.4218, 0.1485]]}}, "values": {"formation_energy_eV_per_atom": -1.856, "energy_above_hull_meV_per_atom": 63, "band_gap_eV": 3.91, "gap_is_direct": false, "least_direct_gap_eV": 3.93, "density_g_per_cm3": 3.95, "volume_Å3_per_atom": 41.12, "magnetic_order": "ferromagnetic", "kind_of_order_is_decided_in_this_method": false, "net_moment_μB_per_formula_unit": 3.0, "formation_energy_with_spin_orbit_eV_per_atom": -1.855, "band_gap_with_spin_orbit_eV": 3.87, "dimensions_of_bonding": 3, "is_polar": false, "nearest_neighbours_Å": {"Mo–Cl": 2.49, "Fr–Cl": 3.44}, "neighbours": {"Fr1": "6 Cl at 3.53 Å", "Fr2": "6 Cl (3 at 3.44 and 3 at 3.52 Å)", "Mo": "6 Cl at 2.49 Å [MoCl₆ octahedron]", "Cl": "1 Mo at 2.49 Å and 3 Fr (1 at 3.44, 1 at 3.52 and 1 at 3.53 Å)"}, "lowest_mixture_of_other_formulas": [{"formula": "Fr3Mo2Cl9", "space_group": "P6_3/mmc", "share_of_atoms": 0.7, "formation_energy_eV_per_atom": -1.795, "structure_is_by_analogy": true}, {"formula": "FrCl", "space_group": "Pm-3m", "share_of_atoms": 0.3, "formation_energy_eV_per_atom": -2.21, "structure_is_by_analogy": true}], "energy_above_that_mixture_meV_per_atom": 63}, "notes_on_the_results": {"notes": ["DFT reaches this structure both by itself and after a learned potential has taken the relaxation's first steps. No distortion of lower symmetry was looked for, except any that an order of spins or orbitals brings, so the crystal may be unstable against one.", "Another state ties with parallel spins, which are shown by convention.", "The magnetic order is undecided, since the lowest states are too close to rank with confidence. The spins lie 8.3 Å or more apart and hardly couple, so they would be paramagnetic at all but the lowest temperatures.", "The gap depends on the order: in r²SCAN+U+rVV10 and on the same k-points, another state, with opposed spins and no net moment, has a gap that is 0.06 eV wider.", "Occupations of the d shells' natural orbitals, out of 1 for each spin, with U = 2.7 eV on Mo: Mo, majority 0.99 × 3, 0.34 × 2 and minority 0.28 × 2, 0.09 × 3.", "The band gap is indirect, from a point near k = (0.2, 0.13, 0.33) to a point near k = (0.62, −0.31, 0.48). At their nearest, the two edges' k-points lie 0.24 Å⁻¹ apart. Both edges of the gap belong to the majority spin. The least direct gap within one spin lies at a point near k = (0.6, −0.2, 0.44). Here k is in the reciprocal axes of the conventional cell.", "The gap in r²SCAN+U+rVV10 may be too narrow, but a U on Mo or W can also open a gap in a crystal that is really a metal."]}, "run_times": {"relaxation_and_ground_state": ["The learned potential PET-MAD, first guess at the structure, which DFT may not use (20 atoms): 12 s on 4 vCPUs (Intel Xeon).", "r²SCAN+U+rVV10 single point, 4 runs (20 atoms, 18 k-points): from 1.9 min (light settings) to 3.5 min (spin-polarised) on 4 vCPUs (Intel Xeon), summing to 10 min.", "r²SCAN+U+rVV10 single point, 5 runs (spin-polarised): from 32 s (20 atoms, 32 k-points, light settings) to 3.4 min (40 atoms, 16 k-points, light settings) on 16 vCPUs (Intel Xeon), summing to 9.2 min.", "r²SCAN+U+rVV10 relaxation, 4 runs (20 atoms, spin-polarised): from 93 s (12 k-points, 5 steps) to 2.2 min (18 k-points, 8 steps) on 16 vCPUs, summing to 7.3 min.", "r²SCAN+U+rVV10 single point with band energies, 4 runs (20 atoms, spin-polarised): from 58 s (48 k-points, bands at 32 k-points) to 95 s (48 k-points, bands at 42 k-points) on 16 vCPUs (Intel Xeon), summing to 5.0 min.", "r²SCAN+U+rVV10+SOC single point with band energies (20 atoms, 12 k-points, bands at 16 k-points): 4.3 min on 16 vCPUs (AMD EPYC).", "Together these used 7.6 vCPU-hours."]}}